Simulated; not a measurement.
{"formula": "YAuTe2", "space_group": "Ima2", "property": "refractive index and optical absorption", "method": {"name": "r²SCAN+rVV10 by independent particles, moved to HSE06's gap, without excitons, local fields, phonons or spin–orbit coupling", "program": "dft", "known_error": "In our tests on 54 crystals with direct gaps over 1.2 eV, it missed the refractive index measured below the gap by 3% on average, while Abbe numbers were about a quarter too high, and absorption near the edge was often only half the measured."}, "notes": ["If p, d or f levels of Au and Te form a band edge, spin–orbit coupling mixes them, which can shrink the spread between polarisations.", "Coordinates of k are in the reciprocal axes of the conventional cell.", "The remaining notes are on the crystal's structure and ground state.", "The ground state's two gaps alone don't show whether spin–orbit coupling has inverted the bands.", "Without spin–orbit coupling, a narrow gap in r²SCAN+rVV10 of a compound of Sb, Te, Hg or Tl can be too wide as well as too narrow.", "With spin–orbit coupling a gap in r²SCAN+rVV10 is usually too narrow, unless the bands are inverted, so it needn't be nearer the real one than the gap without."], "caution": "Some of these results are doubtful; see the notes after them.", "structure": {"cell": {"a": 8.139, "b": 4.108, "c": 13.119}, "sites": [["Y", "4b", 0.25, 0.0124, 0], ["Au", "4a", 0, 0, 0.1868], ["Te", "4a", 0, 0, 0.4119], ["Te", "4b", 0.25, 0.5642, 0.1835]], "relaxed_in": "r²SCAN+rVV10", "starting_structure": "a calculated one from the Alexandria database"}, "values": {"refractive_index_at_long_wavelengths": 4.53, "electronic_permittivity": 20.5, "refractive_index_at_589_nm": 3.49, "refractive_index_at_589_nm_by_polarisation": {"along a": 3.04, "along b": 3.47, "along c": 4.49}, "birefringence_at_long_wavelengths": 1.569, "birefringence_at_589_nm": 1.449, "abbe_number": null, "onset_of_direct_absorption_at_1_per_μm_eV": 0.9, "onset_above_band_gap_eV": 0.41, "onset_of_direct_absorption_at_10_per_μm_eV": 1.1, "direct_absorption_at_589_nm_per_μm": 46, "efficiency_of_an_ideal_solar_cell_0.5_μm_thick_by_direct_absorption_percent": 10.9}, "ground_state": {"method": "r²SCAN+rVV10", "program": "dft", "energy_above_hull_meV_per_atom": 32, "magnetic_order": "none"}, "notes_on_the_results": {"notes": ["Every transition is moved up by 0.30 eV, which makes the least direct gap 0.90 eV, as in HSE06. The band gap in HSE06 is 0.49 eV, and without phonons nothing is absorbed between the two.", "The transition across r²SCAN+rVV10's least direct gap, at a point near k = (0.57, 0.47, 0.02), is allowed: its Kane energy 2|p|²/m is 1.90 eV, as a mean over polarisations (4.3 along a, 1.3 along b and 0.07 along c).", "Some polarisation reaches 1 per μm at 0.90 eV, and at 1.18 eV all of them do, a spread of 0.29 eV. By axis, it is first reached at 0.90 eV along a, 0.90 eV along b and 1.18 eV along c.", "Up to 8 eV, the mean ε₂, smoothed by 0.1 eV, has peaks of 28 at 1.4 eV and 12 at 4.3 eV.", "Light of 589 nm lies above the direct gap, so the index there is the real part of a complex one, which we haven't tested and which can change fast with the wavelength. The mean index doesn't rise from 656 nm to 486, where it is 3.76 and 3.32, so it has no Abbe number.", "Sunlight (AM1.5G) offers 66.8 mA/cm² above the band gap of 0.49 eV, of which a film 500 nm thick on a mirror, with no reflection at its front, absorbs 52.0 by direct transitions. With only the radiative loss of a perfect absorber with that gap, a film's efficiency would be 10.9%.", "Spin–orbit coupling, which is left out, narrows the least direct gap by 0.16 eV, and may move the onsets by as much. A solar cell's efficiency could be far from this one.", "The onsets share the error of HSE06's gap. In our tests on 27 semiconductors to which it gave under 1 eV, HSE06 missed the measured gap by 0.2 eV on average."]}, "run_times": {"this_property": ["HSE06 single point with band energies, 3 runs (8 atoms, 96 k-points): from 43 s (bands at 6 k-points) to 48 s (bands at 14 k-points) on 16 vCPUs (AMD EPYC), summing to 2.2 min.", "r²SCAN+rVV10 single point with independent-particle optics (8 atoms, 144 k-points, 112 bands, k·p interpolation between the k-points): 63 s on 4 vCPUs (AMD EPYC).", "r²SCAN+rVV10 single point with independent-particle optics (8 atoms, 144 k-points, 1 k-point for the optics, 23 empty bands): 38 s on 4 vCPUs (AMD EPYC).", "Together these used 43 vCPU-minutes."]}}